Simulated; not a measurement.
{"formula": "PdPtAu", "space_group": "P3m1", "property": "magnetic ground state among collinear orders", "method": {"name": "r²SCAN", "program": "dft", "known_error": "On metals with no moment on V to Ni or in an f shell in our tests, it told rightly whether a magnet has a net moment or is an antiferromagnet in 4 of 7, gave moments to 7 of 18 that have no magnetic order, and made weak magnets' moments several times too large. Its competing phases and elements may have used any of our builds. Put on one zero, their energies agreed within 0.13 meV per atom in nine of ten, but about one magnetic run in fifty ended in another state."}, "notes": ["The moments are spins alone, and a site's is that within a sphere whose radius is about 0.4 of its atom's shortest bond.", "The values with spin–orbit coupling rest on a further run, with no atom moved and the spins started along c. All the others leave it out."], "caution": "Some of these results are doubtful; see the notes after them.", "values": {"magnetic_order": "ferromagnetic", "kind_of_order_is_decided_in_this_method": false, "net_moment_μB_per_formula_unit": 0.39, "magnetisation_T": 0.094, "site_moments_μB": {"Pd": 0.23, "Pt": 0.15}, "spin_polarisation_at_fermi_level_percent": -37, "with_spin_orbit": {"sizes_of_spin_moments_μB": {"Pd": 0.0}, "net_spin_moment_μB_per_formula_unit": 0.0}, "without_it_on_the_same_k_points": {"sizes_of_spin_moments_μB": {"Pd": 0.22}, "net_spin_moment_μB_per_formula_unit": 0.37}, "list_of_orders": [{"order": "parallel spins (0.1 μB on Pt)", "energy_meV_per_magnetic_atom": 0}, {"order": "no moments", "energy_meV_per_magnetic_atom": 1.2}]}, "structure": {"cell": {"a": 2.807, "c": 6.97}, "sites": [["Pd", "1a", 0, 0, 0], ["Pt", "1b", "1/3", "2/3", 0.3242], ["Au", "1c", "2/3", "1/3", 0.6668]], "relaxed_in": "r²SCAN", "starting_structure": "a calculated one from the Materials Project"}, "ground_state": {"method": "r²SCAN", "program": "dft", "energy_above_hull_meV_per_atom": 61}, "notes_on_the_results": {"notes": ["By their coarse meshes of k-points, the list's energies can be several meV off.", "The polarisation is averaged over about 0.1 eV, and is negative since it favours the minority spin.", "The magnetic order is undecided, since the lowest states are too close to rank with confidence. One of them has no moments, and the values are for another. DFT often gives a metal weak moments that the real one lacks, so this one's may not be real.", "This is the lowest state found from six collinear starts. The list's distances and energies, per Pd or Pt atom, are from rougher runs with fewer k-points, on the structure relaxed from parallel spins. With the two compared states relaxed and with the full k-points, the best other state lies 2.1 meV per Pd or Pt atom higher.", "Its states at the Fermi level have no value with spin–orbit coupling, since the ground state and the further runs with it and without it don't all have the same net moment, which may or may not be the coupling's doing.", "The moments vanish in a run with spin–orbit coupling, so the magnetic order that is given may exist only without it."]}}